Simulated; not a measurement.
{"fragment": "CH3CH2CH2C", "formula": "C4H7", "face": "hexagonal MoSi₂(10-11)", "about": "Part of a network of reactions for the thermal atomic layer deposition of MoSi2 on itself. The slab was cut from the crystal at rev-vdW-DF2's lattice (a = 4.612, c = 6.600 Å), and is 6.8 Å thick, with its lowest 45% of atoms held and Si outermost. In rev-vdW-DF2 it had the lowest surface energy, by only 0.7%, of 24 endings of 6 low-index faces that aren't polar, each in its smallest cell, at chemical potentials midway between those of the film's equilibria with its two neighbouring solids. In rev-vdW-DF2's tests of this slab with Cl, CO and an adatom, a finer k-mesh than the energies' moved an energy of adsorption by up to 0.02 eV (1.5%), a wider cell (where the site was the same) by 0.02 eV (1.3%), and more held layers by 0.03 eV (2.0%), where the percentages are of those energies' mean size. The solid MoSi2 of a cycle's reactions is the usual form, against which this one's static energy is +0.028 eV an atom in rev-vdW-DF2. The film is taken to be this form of the crystal, though it may grow in another, or be amorphous.", "method": "Plane-wave PAW DFT. rev-vdW-DF2 made the structures and vibrations, from starts that learned potentials proposed, and r²SCAN+rVV10, optB88-vdW and RPBE are single points on those structures. optB88-vdW is close kin to rev-vdW-DF2, so their agreement shows little, and RPBE has no dispersion, so it binds large fragments too weakly. A star marks what is adsorbed. Each fragment is alone in its cell on a clean face, where a film that grows is crowded and rough. Energies are electronic, with no zero-point energy unless they say so. The slab is Mo18Si42, with its lowest 27 atoms held, in a cell of 1.07 nm² by 25 Å, with a dipole correction. Its k-mesh is 2×2 shifted for structures and 3×3 for energies, which are extrapolated from a Gaussian smearing of 0.2 eV. Each energy had a search for lower electronic states. rev-vdW-DF2's also tested for a magnet, and the other methods have spin only where it found one. Free molecules and solids were relaxed in rev-vdW-DF2 too, in cells and meshes of their own, and each method has one cutoff for them and the slab. Atoms count as bonded within 1.22 times the sum of their covalent radii plus 0.1 Å, and hollows of different stacking aren't told apart. Wavenumbers are with the slab held still, so by the reduced mass the stretch of a bond to one of its atoms is too low, by up to about half where that atom is much the lighter.", "search": "The learned potential PET-MAD relaxed 112 starts, which were made by docking it at random sites. It then tried 64 changes to the lowest. Another learned potential relaxed 144 more starts. DFT relaxed 5 of the proposed structures.", "known_errors": ["Against 9 binding energies of H, O and small molecules on Ru, Rh and Ir, derived from measurements, the mean absolute error was 0.33 eV (29% of the mean size) in rev-vdW-DF2, 0.49 (43%) in r²SCAN+rVV10, 0.33 (29%) in optB88-vdW and 0.29 (25%) in RPBE. In rev-vdW-DF2, all of them were too strong. RPBE's error is mostly that of NH₃ and two alkanes, which it binds too weakly or not at all. In rev-vdW-DF2, 7 differences between them of over 0.2 eV (0.61 on average) were 25% off, and 100% had the right sign. So rev-vdW-DF2 missed our pass mark (0.2 eV and 25%, with differences under 50% off and 85% right in sign). Trends between faces are barely tested. No measured case had a halogen, a precursor or a large ligand, or was on Mo or a compound.", "A random 75 early fragments were searched again, about three times as hard and from another seed. In rev-vdW-DF2 that found a state over 0.1 eV lower (3% of a mean formation energy) in 6 of them, by at most 0.8 eV. The larger ones among them had had about 50 to 65 starts on PET-MAD, where later ones have 112."], "first_starts_that_became_something_else_on_PET-MAD": {"CH3CH2CHCH*": 2, "CH3CH2CCH* + H*": 1}, "formation_energy_eV": {"reaction": "4 CH4(g) → CH3CH2CH2C* + 4.5 H2(g)", "rev-vdW-DF2": 2.72, "r²SCAN+rVV10": 3.11, "optB88-vdW": 2.66, "RPBE": 3.94, "range": "1.28 eV, 41% of their mean size (0.45 eV without RPBE)", "signs": "agree"}, "in_rev-vdW-DF2": {"bonded": "C to 1 Mo and 2 Si", "bonds_to_the_slab_Å": {"C1–Si(s)": [1.89, 1.91], "C1–Mo(s)": [2.21]}, "own_bonds_Å": {"C1–C2": 1.52, "C2–C5": 1.54, "C5–C8": 1.53}, "bader_charge_e": -1.5, "bader_charges_e": {"C1": -1.57, "C2": 0.07, "C5": 0.06, "C8": 0.02}, "work_function_eV": {"clean": 5.07, "with_it": 4.78}, "d_band_centre_of_the_bonded_atoms_when_clean_eV": -0.1, "largest_move_of_a_slab_atom_Å": 0.2, "wavenumbers_cm-1": "28 68 103 151 206 272 357 375 514 572 757 837 862 989 1046 1067 1075 1203 1235 1286 1321 1358 1407 1427 1442 1448 2885 2911 2928 2935 2951 2988 3003", "poses_and_their_eV_above_it_on_the_structures_mesh": [["C to 1 Mo and 2 Si", 0.0], ["C to 1 Mo and 2 Si", 0.03], ["C to 1 Mo and 3 Si", 0.04], ["C to 1 Mo and 3 Si", 0.05]], "structure_Å": "C1 0.00 0.00 0.59; C2 -0.36 -0.37 2.02; H3 -1.38 -0.02 2.24; H4 -0.39 -1.48 2.09; C5 0.61 0.18 3.08; H6 0.22 -0.12 4.07; H7 0.58 1.28 3.05; C8 2.05 -0.30 2.93; H9 2.67 0.05 3.77; H10 2.51 0.08 2.00; H11 2.11 -1.40 2.91; Mo(s) -1.23 -0.36 -1.21; Si(s) 1.22 -0.94 -0.49; Si(s) 0.03 1.85 0.08"}, "run_times": ["a search for a fragment's poses with the learned potential PET-MAD (71 atoms): 398 s on 16 vCPUs (AMD EPYC).", "relaxations with a learned potential, and not DFT (71 atoms): 36 s on one shared H100.", "rev-vdW-DF2 relaxation of a slab, 6 runs (60 to 71 atoms): 35 to 319 s each on 16 vCPUs (AMD EPYC, Intel Xeon).", "rev-vdW-DF2 single point on a slab, with a search for lower electronic states, 3 runs (60 to 71 atoms): 21 to 415 s each on 16 vCPUs (AMD EPYC, Intel Xeon).", "r²SCAN+rVV10 single point on a slab, with a search for lower electronic states, 2 runs (60 to 71 atoms): 94 to 102 s each on 16 vCPUs (AMD EPYC, Intel Xeon).", "optB88-vdW single point on a slab, with a search for lower electronic states, 2 runs (60 to 71 atoms): 38 to 60 s each on 16 vCPUs (Intel Xeon).", "RPBE single point on a slab, with a search for lower electronic states, 2 runs (60 to 71 atoms): 33 to 87 s each on 16 vCPUs (Intel Xeon).", "rev-vdW-DF2 force constants of an adsorbate by finite differences in the DFT code, 2 runs (71 atoms): 282 to 622 s each on 16 vCPUs (AMD EPYC, Intel Xeon)."]}